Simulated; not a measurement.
{"series": "The Σ85 (13 1 0)[001] symmetric tilt boundary in bcc crystals", "what_changes": "the crystal", "about": "These values are gathered from the members' own records, and the series may have further members that aren't given here. A pair of members is compared in the methods that have both. The methods disagree on it if two put it in opposite orders, each by more than any stated margin, and it's otherwise too close to tell if one is within that margin. Signs are counted likewise. A percentage is null where the mean size is within the margin. Agreement between methods doesn't show that they're right.", "quantities": [{"quantity": "the boundary's energy, in J/m²", "methods_and_checks": ["DFT at 0 K in the DFT code, on the lowest form that a search with potentials found, but for any that was set aside. r²SCAN relaxed it, and PBEsol and RPBE are single points, scaled to their own bulk volumes. The parted faces keep the boundary's repeat, with no larger reconstruction, and may keep part of the boundary. This sort missed its lab check, of clean boundaries in metals. The median of three of our higher-energy boundaries stood for a polycrystal. The energies were measured hot, and ours are at 0 K. Works of separation are unchecked."], "members": [{"member": "Mo", "note": "The grains are distorted even in their middles (an atom's neighbours lie up to 0.14 Å from their places), so the two boundaries interact. ", "r²SCAN": 1.292, "PBEsol": 1.275, "RPBE": 1.171}, {"member": "W", "r²SCAN": 1.662, "PBEsol": 1.6, "RPBE": 1.495}], "agreement": {"margin": 0.02, "all methods": {"on_each_member's_sign": {"agree": 2, "disagree": 0}, "on_each_pair's_order": {"agree": 1, "disagree": 0}}, "PBEsol against r²SCAN": {"on_each_member's_sign": {"agree": 2, "disagree": 0}, "on_each_pair's_order": {"agree": 1, "disagree": 0}, "mean_difference": -0.0395, "mean_absolute_difference_as_percent_of_the_mean_size": 2.7, "mean_absolute_difference_in_changes_between_members_as_percent_of_their_mean_size": 12.2}, "RPBE against r²SCAN": {"on_each_member's_sign": {"agree": 2, "disagree": 0}, "on_each_pair's_order": {"agree": 1, "disagree": 0}, "mean_difference": -0.144, "mean_absolute_difference_as_percent_of_the_mean_size": 9.7, "mean_absolute_difference_in_changes_between_members_as_percent_of_their_mean_size": 12.4}}}, {"quantity": "the work of separation, in J/m²", "methods_and_checks": ["DFT at 0 K in the DFT code, on the lowest form that a search with potentials found, but for any that was set aside. r²SCAN relaxed it, and PBEsol and RPBE are single points, scaled to their own bulk volumes. The parted faces keep the boundary's repeat, with no larger reconstruction, and may keep part of the boundary. This sort missed its lab check, of clean boundaries in metals. The median of three of our higher-energy boundaries stood for a polycrystal. The energies were measured hot, and ours are at 0 K. Works of separation are unchecked."], "members": [{"member": "Mo", "note": "The grains are distorted even in their middles (an atom's neighbours lie up to 0.14 Å from their places), so the two boundaries interact. ", "r²SCAN": 5.76, "PBEsol": 6.0, "RPBE": 4.96}, {"member": "W", "r²SCAN": 6.98, "PBEsol": 7.06, "RPBE": 6.06}], "agreement": {"margin": 0.04, "all methods": {"on_each_member's_sign": {"agree": 2, "disagree": 0}, "on_each_pair's_order": {"agree": 1, "disagree": 0}}, "PBEsol against r²SCAN": {"on_each_member's_sign": {"agree": 2, "disagree": 0}, "on_each_pair's_order": {"agree": 1, "disagree": 0}, "mean_difference": 0.16, "mean_absolute_difference_as_percent_of_the_mean_size": 2.5, "mean_absolute_difference_in_changes_between_members_as_percent_of_their_mean_size": 13.1}, "RPBE against r²SCAN": {"on_each_member's_sign": {"agree": 2, "disagree": 0}, "on_each_pair's_order": {"agree": 1, "disagree": 0}, "mean_difference": -0.86, "mean_absolute_difference_as_percent_of_the_mean_size": 13.5, "mean_absolute_difference_in_changes_between_members_as_percent_of_their_mean_size": 9.8}}}, {"quantity": "the excess volume, in Å³/Å²", "methods_and_checks": ["DFT at 0 K in the DFT code, on the lowest form that a search with potentials found, but for any that was set aside. r²SCAN relaxed it, and PBEsol and RPBE are single points, scaled to their own bulk volumes. The parted faces keep the boundary's repeat, with no larger reconstruction, and may keep part of the boundary. This sort missed its lab check, of clean boundaries in metals. The median of three of our higher-energy boundaries stood for a polycrystal. The energies were measured hot, and ours are at 0 K. Works of separation are unchecked."], "members": [{"member": "Mo", "note": "The grains are distorted even in their middles (an atom's neighbours lie up to 0.14 Å from their places), so the two boundaries interact. ", "r²SCAN": 0.12}, {"member": "W", "r²SCAN": 0.15}]}]}